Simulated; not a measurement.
{"property": "binding energies and charge levels of a defect pair", "host": "hafnon, HfSiO₄", "formula": "HfSiO4", "space_group": "I4_1/amd", "defect": "an interstitial H next to an interstitial H", "symbol": "H_i–H_i", "method": "The defects' values and the gaps are calculated by DFT, and not measured. The main ones are the hybrid HSE06's, with PBE0's and r²SCAN's beside them where those were obtained. The program is the DFT code, a plane-wave PAW code, at 420 eV, with one mean-value k-point in each supercell. In every functional the cell is held at r²SCAN's lattice, and the host's sites and the distances between them are r²SCAN's. At each charge r²SCAN relaxed many starts in the small cell (sites, bonds made or broken, spins and random moves), and the best of those in the main cell. HSE06 then relaxed the best few at the charges that might be stable, with further starts where a carrier might settle on one atom. PBE0, whose gap is wider, relaxed HSE06's lowest states again. Charged cells have Kumagai and Oba's correction (Phys. Rev. B 89, 195205), by our own code, with the static permittivity. Band edges are the perfect crystal's in the same functional, a hybrid's from a coarse mesh plus r²SCAN's change to a fine one, and they aren't shifted to the measured gap. As a check of the size, r²SCAN's lowest structures were relaxed again in the large cell. There is no spin–orbit coupling, dispersion term or vibrational energy. Each run's spin is collinear and fixed. Open shells with no net spin were tried only on dangling bonds in a covalent crystal, or where some moments had turned over by themselves. Holes on separate anions were mostly tried only with parallel spins, so their net spin is undecided.", "known_error": "Against 60 measured levels of pairs, most of them in Si and none a deep one in an oxide, this method's HSE06 missed by 0.09 eV on average and by at most 0.42, so close levels or spins may be in the wrong order, and 14 of the 60 came out metastable or at or beyond a band's edge. Against 18 measured binding energies HSE06 missed by 0.21 eV on average and by at most 0.74, nearly always binding too strongly. Other functionals' values weren't checked against measurements. Levels in wide-gap oxides and nitrides are probably less sure, since they move with the share of exact exchange. The large cell moved about 95% of r²SCAN's levels and bindings by 0.09 eV or less, though it tends to move a layered host's further. Searching 61 defects again, with three times the random moves, found a lower state in HSE06 for 5 of them, by 0.2 to 0.5 eV, and at 7 of 183 stable charges.", "definitions": "The two parts are nearest neighbours of their kinds of site, and an interstitial lies beside its partner or on an atom beside it. A binding energy is the separate parts' energy less the pair's, so it's positive where they attract. At a fixed charge the parts share it in the cheapest way that their counted states allow, which may leave a hole (h⁺) or an electron (e⁻) to the crystal. At a given Fermi level each has its own stable charge, and electrons come and go at that level. A neutral defect is the lowest of its neutral state and its charged ones with their carriers given to the crystal, at the band's edge or self-trapped. Each charge has the lowest sites, shape and spin that were found for it, so a level may join states on unlike sites. Levels are thermodynamic. Stable charges, structures and unlabelled values are HSE06's. A level at or just beyond an edge is of a localised state, and may lie inside the real gap, above all where HSE06's is too narrow. Another functional's values are for the same charges, from its own valence band, and may lie outside its own gap. They're left out where no such state was obtained in it, or its lowest isn't counted. A state isn't counted if a carrier has over 30% of its weight spread on the far half of the atoms, so shallow, hydrogen-like levels are missing, and such a donor or acceptor shows as charged across the gap. Nor is one in which the host breaks down at an extreme charge, by joining its anions with more holes than the parts bring or by further atoms leaving their sites, though most that have a milder charge's shape do count, as do most pairs with v_O at +2. Such states weren't searched in full. A state's energy is its cell's less the perfect cell's, with its electrons exchanged at the valence band's top and no reservoir for its atoms. Its nearest atoms are in Å from its middle. An atom's moment is the spin in its share of the cell, which can be a neighbour's dangling bond's. A small v is a vacancy.", "notes_with_values_in_HSE06_unless_they_name_another_method": ["Some of these results are doubtful; see the notes after them."], "band_gap_eV": {"HSE06": 7.24, "PBE0": 8.02, "r2SCAN": 6.0}, "binding_energies": {"at_fixed_charge": [{"reaction": "H_i(+1) + H_i(+1) → H_i–H_i(+2)", "binding_eV": {"HSE06": -0.25, "PBE0": -0.25, "r2SCAN": -0.24, "r2SCAN_in_the_large_cell": -0.25}}, {"reaction": "H_i(-1) + H_i(+1) → H_i–H_i(0)", "binding_eV": {"HSE06": 1.54, "PBE0": 1.55, "r2SCAN": 1.6, "r2SCAN_in_the_large_cell": 1.61}}, {"reaction": "H_i(-1) + H_i(-1) → H_i–H_i(-2)", "binding_eV": {"HSE06": 0.03, "PBE0": 0.03, "r2SCAN": 0.05, "r2SCAN_in_the_large_cell": 0.07}}], "by_fermi_level_in_HSE06": [{"fermi_level": "the valence band's top", "reaction": "H_i(+1) + H_i(+1) → H_i–H_i(+2)", "binding_eV": {"HSE06": -0.25}}, {"fermi_level": "mid-gap", "reaction": "H_i(+1) + H_i(+1) → H_i–H_i(+2)", "binding_eV": {"HSE06": -0.25}}, {"fermi_level": "the conduction band's bottom", "reaction": "H_i(-1) + H_i(-1) → H_i–H_i(-2)", "binding_eV": {"HSE06": 0.03}}], "between_neutral_defects_in_HSE06": {"binding_eV": {"HSE06": 4.25}, "with_their_carriers_in_the_crystal": []}}, "stable_charges_in_HSE06": [2, 0, -2], "charge_transition_levels": [{"transition": "(+2/0)", "above_valence_band_eV": {"HSE06": 3.85, "PBE0": 4.24, "r2SCAN": 2.93, "r2SCAN_in_the_large_cell": 2.93}, "below_conduction_band_in_HSE06_eV": 3.39}, {"transition": "(0/-2)", "above_valence_band_eV": {"HSE06": 5.5, "PBE0": 5.9, "r2SCAN": 4.63, "r2SCAN_in_the_large_cell": 4.63}, "below_conduction_band_in_HSE06_eV": 1.74}], "levels_of_metastable_charges_between": [{"transition": "(+2/+1)", "above_valence_band_eV": {"HSE06": 5.97, "r2SCAN": 4.56}, "below_conduction_band_in_HSE06_eV": 1.27}, {"transition": "(+1/0)", "above_valence_band_eV": {"HSE06": 1.73, "r2SCAN": 1.31}, "below_conduction_band_in_HSE06_eV": 5.51}, {"transition": "(0/-1)", "above_valence_band_eV": {"HSE06": 7.19, "r2SCAN": 5.91}, "below_conduction_band_in_HSE06_eV": 0.05}, {"transition": "(-1/-2)", "above_valence_band_eV": {"HSE06": 3.8, "r2SCAN": 3.35}, "below_conduction_band_in_HSE06_eV": 3.44}], "parts_alone": {"H_i": {"stable_charges_in_HSE06": [1, -1], "charge_transition_levels": [{"transition": "(+1/-1)", "above_valence_band_eV": {"HSE06": 4.74, "PBE0": 5.14, "r2SCAN": 3.86, "r2SCAN_in_the_large_cell": 3.86}, "below_conduction_band_in_HSE06_eV": 2.5}], "levels_of_metastable_charges_between": [{"transition": "(+1/0)", "above_valence_band_eV": {"HSE06": 6.1, "r2SCAN": 5.11}, "below_conduction_band_in_HSE06_eV": 1.14}, {"transition": "(0/-1)", "above_valence_band_eV": {"HSE06": 3.39, "r2SCAN": 2.61}, "below_conduction_band_in_HSE06_eV": 3.86}]}}, "states": [{"method": "HSE06", "charge": 2, "stable_for_fermi_levels_eV": [0.0, 3.85], "net_spin_μB": 0, "structure": "One H lies between the sites, with 1 O at 0.99 Å. One H lies between the sites, with 1 O at 0.99 Å. Those two atoms are 3.15 Å apart.", "energy_eV": {"HSE06": -36.867}, "of_which_Kumagai_Oba_correction_eV": 0.579, "nearest_atoms": ["H -0.30 -0.36 -1.50", "H 0.30 0.36 1.50", "O -0.41 -1.33 -1.56", "O 0.42 1.34 1.40", "O 0.42 -1.45 1.88", "O -0.43 1.51 -1.03", "Si 1.76 1.64 2.42", "Si -1.77 -1.62 -0.56", "O -1.66 0.43 -3.19", "O 1.65 0.42 -2.55", "O -1.69 0.44 2.78", "O 1.73 -0.42 -0.24", "O -1.76 -0.40 0.48", "O 1.75 0.43 3.47", "Si -1.66 1.66 -2.12", "Si 1.67 -1.63 0.85", "Hf 1.78 -1.68 -2.14", "Hf -1.80 1.69 0.88", "O -2.85 -1.67 -1.73", "O 0.43 -1.64 -3.98", "O 2.85 1.69 1.25", "Hf -1.69 -1.63 -3.69", "Hf 1.72 1.66 -0.70", "Hf -1.68 -1.65 2.39"], "next_state_found": {"method": "HSE06", "higher_by_eV": {"HSE06": 0.02}, "net_spin_μB": 0, "structure": "One H lies between the sites, with 1 O at 0.99 Å. One H lies between the sites, with 1 O at 0.99 Å. Those two atoms are 2.74 Å apart."}}, {"method": "HSE06", "charge": 1, "stable_for_fermi_levels_eV": null, "net_spin_μB": 1, "structure": "One H lies between the sites, with 1 H at 1.00 Å and 1 O at 1.29 Å. One H lies between the sites, with 1 H at 1.00 Å and 1 O at 1.30 Å. Those two atoms are 1.00 Å apart. Its largest moments, in μB, are 0.23 on O, 0.23 on O, 0.22 on H and 0.22 on H.", "energy_eV": {"HSE06": -30.899}, "of_which_Kumagai_Oba_correction_eV": 0.159}, {"method": "HSE06", "charge": 0, "stable_for_fermi_levels_eV": [3.85, 5.5], "net_spin_μB": 0, "structure": "One H lies between the sites, with 1 H at 0.73 Å, 4 O at 1.92 to 2.24 Å and 1 Hf at 2.22 Å. One H lies between the sites, with 1 H at 0.73 Å, 4 O at 1.92 to 2.25 Å and 1 Hf at 2.22 Å. Those two atoms are 0.73 Å apart.", "energy_eV": {"HSE06": -29.169}, "of_which_Kumagai_Oba_correction_eV": 0, "nearest_atoms": ["H 0.07 -0.08 -0.35", "H -0.07 0.08 0.35", "O 1.92 -0.58 -0.45", "O -0.58 1.93 0.42", "O -0.52 -1.82 1.05", "O -1.81 -0.52 -1.08", "O 1.52 0.34 1.87", "Hf 1.55 1.55 -0.01", "O 0.34 1.51 -1.89", "Si -1.76 -1.76 -0.01", "Si -1.77 1.65 1.48", "Si 1.65 -1.77 -1.51", "O -1.68 0.38 2.50", "O 0.38 -1.69 -2.52", "Hf 1.61 -1.77 1.47", "Hf -1.77 1.61 -1.50"], "next_state_found": {"method": "HSE06", "higher_by_eV": {"HSE06": 0.03}, "net_spin_μB": 0, "structure": "One H lies between the sites, with 1 H at 0.72 Å, 4 O at 2.04 to 2.10 Å and 1 Si at 2.32 Å. One H lies between the sites, with 1 H at 0.72 Å, 5 O at 2.04 to 2.43 Å and 1 Si at 2.32 Å. Those two atoms are 0.72 Å apart."}}, {"method": "HSE06", "charge": -1, "stable_for_fermi_levels_eV": null, "net_spin_μB": 1, "structure": "One H lies between the sites, with 1 H at 1.24 Å and 1 Si at 1.59 Å. One H lies between the sites, with 1 H at 1.24 Å and 1 Si at 1.58 Å. Those two atoms are 1.24 Å apart. Its largest moments, in μB, are 0.32 on H and 0.32 on H.", "energy_eV": {"HSE06": -21.977}, "of_which_Kumagai_Oba_correction_eV": 0.105}, {"method": "HSE06", "charge": -2, "stable_for_fermi_levels_eV": [5.5, 7.24], "net_spin_μB": 0, "structure": "One H lies between the sites, with 2 Si at 1.57 to 1.71 Å. One H lies between the sites, with 2 Si at 1.57 to 1.71 Å. Those two atoms are 2.19 Å apart.", "energy_eV": {"HSE06": -18.178}, "of_which_Kumagai_Oba_correction_eV": 0.458, "nearest_atoms": ["H 0.61 -0.61 -0.68", "H -0.61 0.61 0.68", "Si 0.79 0.79 0.00", "Si -2.10 0.96 1.43", "Si 0.96 -2.11 -1.43", "O -0.24 -2.50 -0.37", "O -2.50 -0.25 0.37", "O 1.01 -1.05 -2.70", "O -1.05 1.02 2.70", "O 1.34 -0.21 1.29", "O -0.21 1.34 -1.30", "O 1.02 2.16 1.07", "O 2.17 1.02 -1.07", "O -2.28 2.22 0.39", "O 2.22 -2.29 -0.39", "Hf -2.25 1.03 -1.53", "Hf 1.03 -2.25 1.53", "Hf 1.06 1.00 2.98", "Hf 1.00 1.06 -2.99"], "next_state_found": {"method": "HSE06", "higher_by_eV": {"HSE06": 0.49}, "net_spin_μB": 0, "structure": "One O lies between the sites, with 2 Si at 1.70 to 1.80 Å, 1 Hf at 2.11 Å and 2 H at 2.12 Å. One H lies between the sites, with 1 Si at 1.59 Å. One H lies between the sites, with 1 Si at 1.59 Å. A 3-fold site of O is empty, 1.38 Å from the O, 1.14 Å from the H and 1.14 Å from the H."}}, {"method": "HSE06", "charge": -4, "stable_for_fermi_levels_eV": null, "net_spin_μB": 0, "structure": "One H lies between the sites, with 1 Si at 1.61 Å, 1 H at 1.84 Å and 1 Hf at 1.95 Å. One H lies between the sites, with 1 H at 1.84 Å, 2 Hf at 1.90 Å and 3 O at 2.11 to 2.23 Å. Those two atoms are 1.84 Å apart. Of the host's other atoms, these have drawn together: Hf–Si from 3.61 to 2.66 Å. Of the host's other atoms, these have drawn apart: O–Hf from 2.26 to 3.02 Å.", "energy_eV": {"HSE06": -2.84}, "of_which_Kumagai_Oba_correction_eV": 1.844}], "search": {"charges_tried": [-4, -3, -2, -1, 0, 1, 2], "r2SCAN_relaxations_in_the_small_cell": 366, "r2SCAN_relaxations_in_the_main_cell": 49, "HSE06_relaxations": 19}, "host_crystal": {"lattice": "relaxed in r²SCAN", "primitive_cell_Å": ["3.2908 3.2908 2.9857", "-3.2908 -3.2908 2.9857", "3.2908 -3.2908 -2.9857"], "atoms_Å": ["Hf 0.0000 -1.6454 0.7464", "Hf 3.2908 -1.6454 2.2393", "Si 3.2908 -1.6454 -0.7464", "Si 0.0000 -1.6454 3.7321", "O 3.2908 -2.8605 -1.8219", "O 0.0000 -0.4302 4.8076", "O 1.2151 -1.6454 2.6566", "O 2.0756 -1.6454 0.3291", "O 0.0000 -3.7210 1.1637", "O 3.2908 0.4302 1.8219", "O -1.2151 -1.6454 2.6566", "O 4.5059 -1.6454 0.3291"], "static_permittivity_in_r2SCAN_xx_yy_zz": [11.6, 11.6, 11.6], "supercells": {"small": {"atoms": 96, "nearest_image_Å": 11.1}, "main": {"atoms": 180, "nearest_image_Å": 13.7, "matrix": [[3, 1, 1], [-1, 0, 2], [-2, -3, -2]], "k_point": [0.23, -0.23, 0.25]}, "large": {"atoms": 360, "nearest_image_Å": 15.9}}}, "notes_on_the_results": {"notes_with_values_in_HSE06_unless_they_name_another_method": ["H_i–H_i(-4) has a state in which atoms of the host have left their sites to take the further electrons, which isn't counted. It would lie under the more positive charges for a Fermi level above 7.06 eV.", "H_i(-3) has a state in which atoms of the host have left their sites to take the further electrons, which isn't counted. It would lie under the more positive charges for a Fermi level above 6.92 eV."]}, "run_times": ["search of many r²SCAN relaxations, four at a time, in the small cell, 9 runs (97 to 98 atoms): 1,297 to 3,779 s each on 16 vCPUs (AMD EPYC).", "r²SCAN relaxation, in the main cell, 50 runs: 76 to 895 s each on 8 vCPUs (AMD EPYC, Intel Xeon).", "HSE06 band edges, in the primitive cell (12 atoms): 20 s on 32 vCPUs (AMD EPYC).", "r²SCAN band edges, in the primitive cell, 2 runs (12 atoms): 6 to 15 s each on 32 vCPUs (AMD EPYC).", "HSE06 relaxation, in the main cell, 20 runs: 7 to 39 s each on one H100.", "r²SCAN relaxation, in the large cell, 4 runs: 5 to 8 s each on one H100.", "PBE0 relaxation, in the main cell, 4 runs: 6 to 7 s each on one H100.", "PBE0 band edges, in the primitive cell (12 atoms): 15 s on 32 vCPUs (AMD EPYC)."]}